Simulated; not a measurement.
{"formula": "Ca3Zn3In8", "space_group": "Immm", "property": "relaxed structure and formation energy", "method": {"name": "r²SCAN", "program": "dft", "known_error": "On alloys and other crystals with few anions or none in our tests, it missed measured formation enthalpies by 0.05 eV per atom and volumes by 1.5% on average. Its competing phases and elements may have used any of our builds. Put on one zero, their energies agreed within 0.13 meV per atom in nine of ten, but about one magnetic run in fifty ended in another state."}, "notes": ["A learned potential took the relaxation's first steps, and DFT finished it. No distortion of lower symmetry was looked for, except any that an order of spins or orbitals brings, so the crystal may be unstable against one.", "The hull is built from a list of measured and predicted phases of these elements, in the same method. Most of those were relaxed by a learned potential and then loosely by DFT, which in a few left the potential's cell as it was.", "The states at the Fermi level are averaged over about 0.1 eV.", "A label such as Ca1 counts that element's sites, in the structure's order.", "The formation energy is relative to fcc Ca, hcp Zn and tetragonal In.", "Our list of phases has no other structure of this formula, so none was compared."], "structure": {"cell": {"a": 4.769, "b": 10.504, "c": 13.324}, "sites": [["Ca", "2a", 0, 0, 0], ["Ca", "4i", 0, 0, 0.2867], ["Zn", "2d", 0.5, 0, 0.5], ["Zn", "4h", 0, 0.1368, 0.5], ["In", "8l", 0, 0.2981, 0.1394], ["In", "8l", 0, 0.3596, 0.3646]], "relaxed_in": "r²SCAN", "before_relaxation": {"source": "a calculated one from the Alexandria database", "space_group": "Immm", "cell": {"a": 4.777, "b": 10.946, "c": 13.159}, "sites": [["Ca", "2a", 0, 0, 0], ["Ca", "4i", 0, 0, 0.2862], ["Zn", "2d", 0.5, 0, 0.5], ["Zn", "4h", 0, 0.1319, 0.5], ["In", "8l", 0, 0.297, 0.1392], ["In", "8l", 0, 0.3604, 0.3685]]}}, "values": {"formation_energy_eV_per_atom": -0.333, "energy_above_hull_meV_per_atom": 64, "cohesive_energy_eV_per_atom": 2.47, "band_gap_eV": 0.0, "states_at_fermi_level_per_eV_per_atom": 0.31, "unenhanced_sommerfeld_coefficient_mJ_per_K2_per_mol_of_atoms": 0.74, "density_g_per_cm3": 6.14, "volume_Å3_per_atom": 23.84, "magnetic_order": "none", "dimensions_of_bonding": 3, "is_polar": false, "nearest_neighbours_Å": {"Zn–Zn": 2.78, "Zn–In": 2.82, "In–In": 2.9, "Ca–Zn": 3.18, "Ca–In": 3.33}, "neighbours": {"Ca1": "12 In (8 at 3.33 and 4 at 3.64 Å) and 2 Ca at 3.82 Å", "Ca2": "2 Zn at 3.18 Å, 10 In (4 at 3.34, 4 at 3.45 and 2 at 3.70 Å) and 1 Ca at 3.82 Å [2 more Zn at 3.71 Å]", "Zn1": "4 Zn at 2.78 Å and 4 In at 2.82 Å", "Zn2": "3 Zn (2 at 2.78 and 1 at 2.87 Å), 6 In (2 at 2.95 and 4 at 3.10 Å) and 2 Ca at 3.18 Å", "In1": "3 Zn (1 at 2.82 and 2 at 3.10 Å), 3 In (2 at 2.90 and 1 at 3.07 Å) and 4 Ca (2 at 3.34, 1 at 3.64 and 1 at 3.70 Å)", "In2": "5 In (4 at 2.90 to 3.07 and 1 at 3.61 Å), 1 Zn at 2.95 Å and 4 Ca (2 at 3.33 and 2 at 3.45 Å)"}, "lowest_mixture_of_other_formulas": [{"formula": "CaIn2", "space_group": "P6_3/mmc", "share_of_atoms": 0.592, "formation_energy_eV_per_atom": -0.594, "structure_is_from": "the Materials Project"}, {"formula": "Ca4Zn51", "space_group": "R-3", "share_of_atoms": 0.231, "formation_energy_eV_per_atom": -0.196, "structure_is_from": "the Materials Project"}, {"formula": "In", "share_of_atoms": 0.176}], "energy_above_that_mixture_meV_per_atom": 64}, "notes_on_the_results": {"notes": ["No moments survive from a start with parallel spins."]}, "run_times": {"relaxation_and_ground_state": ["The learned potential PET-MAD, first guess at the structure, which DFT may not use (14 atoms): 18 s on 4 vCPUs (Intel Xeon).", "r²SCAN single point, 2 runs (14 atoms): 11 s (135 k-points, light settings) and 21 s (45 k-points, spin-polarised) on 4 vCPUs (AMD EPYC).", "r²SCAN single point, 2 runs (14 atoms): 7 s (135 k-points, spin-polarised, light settings) and 11 s (288 k-points) on 16 vCPUs.", "r²SCAN relaxation, 2 runs (14 atoms): 14 s (135 k-points, 5 steps) and 26 s (288 k-points, 4 steps) on 16 vCPUs.", "r²SCAN single point with band energies (14 atoms, 135 k-points, bands at 148 k-points): 30 s on 16 vCPUs (Intel Xeon).", "Together these used 27 vCPU-minutes."]}}